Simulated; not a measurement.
{"formula": "KTlO2", "space_group": "R-3m", "property": "Bader charges", "method": {"name": "r²SCAN, with Bader's analysis of the density", "program": "our DFT code", "known_error": "In our tests on over 100 crystals, our DFT code's and VASP's mean charges of an element differed by 0.01 e in the median, and by about 0.3 e at most, in perchlorates, where our DFT code's match a calculation with all the electrons."}, "notes": ["A Bader charge is not an oxidation state: in a salt it's usually smaller, and in an alloy it also counts how the atoms share the space.", "Our own script averages the atoms' charges, and gives any maximum of the density on a bond between two like atoms of a non-metal or metalloid to those atoms.", "The values leave out spin–orbit coupling.", "The remaining notes are on the crystal's structure and ground state.", "The gap in r²SCAN is typically 20 to 30% too narrow, by our tests."], "structure": {"cell": {"a": 3.449, "c": 18.302}, "sites": [["K", "3a", 0, 0, 0], ["Tl", "3b", 0, 0, 0.5], ["O", "6c", 0, 0, 0.232]], "relaxed_in": "r²SCAN", "starting_structure": "a calculated one from the Materials Project"}, "values": {"mean_charges_e": {"K": 0.82, "Tl": 1.5, "O": -1.16}, "mean_basin_volumes_Å3": {"K": 17.9, "Tl": 16.4, "O": 14.3}}, "ground_state": {"method": "r²SCAN", "program": "our DFT code", "energy_above_hull_meV_per_atom": 0, "magnetic_order": "none"}, "run_times": {"this_property": ["Our DFT code, r²SCAN single point with Bader charges (4 atoms, 722 k-points): 6 s on 4 vCPUs (AMD EPYC)."]}}